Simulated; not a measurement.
{"formula": "C26H22Cu3N8O10", "space_group": "P-1", "property": "magnetic ordering temperature, exchange couplings and magnons", "method": {"name": "r²SCAN+rVV10 fit to collinear orders' energies, with a classical Monte Carlo", "program": "The DFT code and UppASD 6.0.2", "known_error": "Our tests had too few crystals with such spins to give its error."}, "notes": ["These values belong to the calculated collinear order, which may well not be the real one, and another order would have others.", "The couplings are from the energies of collinear orders, with the relaxed crystal held. 12 runs were made, in cells of up to 138 atoms. The k-meshes have 8 to 12 points.", "This fit gave KCuF₃ five times its measured temperature, so with spins on Cu its temperatures may be far too high.", "An element's sites are numbered as they come in the structure.", "The remaining notes are on the crystal's structure and ground state.", "r²SCAN binds monovalent Cu in oxides too weakly against divalent Cu and the metal, by about 0.1 eV for each Cu atom in our test against measurement. So it makes Cu₂O unstable against CuO and Cu, though the real one is stable.", "Without a U, the gap in r²SCAN+rVV10 of a compound with moments on an open d shell can be several times too narrow.", "r²SCAN+rVV10 can choose the wrong magnetic order, or give one to a crystal that really has none."], "caution": "The crystal's structure or ground state is in some doubt; see the notes after the results.", "values": {"curie_temperature_K": null}, "structure": {"cell": {"a": 7.758, "b": 9.611, "c": 10.198, "alpha": 107.8, "beta": 110.1, "gamma": 95.16}, "sites": [["Cu", "1a", 0, 0, 0], ["Cu", "2i", 0.1038, 0.7423, 0.3485], ["C", "2i", 0.0227, 0.3599, 0.4523], ["C", "2i", 0.0842, 0.4662, 0.4037], ["C", "2i", 0.1273, 0.4249, 0.9708], ["C", "2i", 0.168, 0.5301, 0.1103], ["C", "2i", 0.186, 0.0955, 0.7552], ["C", "2i", 0.2858, 0.8139, 0.0244], ["C", "2i", 0.3189, 0.2135, 0.1986], ["C", "2i", 0.3348, 0.0406, 0.4619], ["C", "2i", 0.3833, 0.0688, 0.1587], ["C", "2i", 0.3875, 0.0825, 0.82], ["C", "2i", 0.4309, 0.9415, 0.7854], ["C", "2i", 0.4672, 0.793, 0.0836], ["C", "2i", 0.502, 0.1451, 0.5278], ["O", "2i", 0.0656, 0.0106, 0.7665], ["O", "2i", 0.1421, 0.2026, 0.1322], ["O", "2i", 0.1565, 0.1928, 0.6936], ["O", "2i", 0.3751, 0.4906, 0.8073], ["O", "2i", 0.4332, 0.3302, 0.2908], ["N", "2i", 0.0411, 0.6062, 0.1409], ["N", "2i", 0.0612, 0.6075, 0.4499], ["N", "2i", 0.2449, 0.9484, 0.0642], ["N", "2i", 0.33, 0.8936, 0.4332], ["H", "2i", 0.0381, 0.2455, 0.4105], ["H", "2i", 0.1524, 0.4362, 0.3256], ["H", "2i", 0.1695, 0.7219, 0.9438], ["H", "2i", 0.2316, 0.3658, 0.948], ["H", "2i", 0.2002, 0.0713, 0.4283], ["H", "2i", 0.3056, 0.5533, 0.1984], ["H", "2i", 0.3089, 0.3883, 0.7436], ["H", "2i", 0.3235, 0.8408, 0.7128], ["H", "2i", 0.4163, 0.5381, 0.7485], ["H", "2i", 0.4914, 0.6805, 0.0519], ["H", "2i", 0.5024, 0.2625, 0.5467]], "relaxed_in": "r²SCAN+rVV10", "starting_structure": "a measured one from the Crystallography Open Database"}, "ground_state": {"method": "r²SCAN+rVV10", "program": "dft", "energy_above_hull_meV_per_atom": 229, "magnetic_order": "ferromagnetic", "kind_of_order_is_decided_in_this_method": false}, "notes_on_the_results": {"notes": ["They are fitted to E = −Σ J e·e over pairs of unit vectors, so a positive J favours parallel spins. There are 3 couplings, out to 10.2 Å, which take in those of longer bonds. Of the couplings, 1 is too small to tell from none, and taken as none. The fit misses the energies by 0.00 meV per spin, where those energies span 0.02 meV per spin. The spins are Cu1 1.0 μB, by the orders' net moments.", "No coupling reaches 0.01 meV, so its spins are as good as free, and there are no values.", "The remaining notes are on the crystal's structure and ground state.", "Its volume ends 6% smaller than in the measured structure from which it began.", "The magnetic order is undecided, since the lowest states are too close to rank with confidence. The spins lie 7.8 Å or more apart and hardly couple, so they would be paramagnetic at all but the lowest temperatures."]}, "run_times": {"this_property": ["r²SCAN+rVV10 single point, 12 runs (138 atoms, spin-polarised): from 29 s (8 k-points) to 51 s (12 k-points) on 16 vCPUs (AMD EPYC), summing to 7.7 min."]}}